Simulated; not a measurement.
{"formula": "LaCuTeSe", "space_group": "P2_1/c", "property": "band gap under pressure", "method": {"name": "r²SCAN+rVV10, from cells of slightly less and more volume with the shape and atoms relaxed, at 0 K", "program": "dft", "known_error": "In our tests of r²SCAN on nine mostly stiff crystals without moments, the gap's dE/d ln V was on average 1.0 eV from the measured one and its dE/dP 7 meV per GPa, though a soft crystal's error per GPa can be many times that."}, "notes": ["The slopes leave out spin–orbit coupling, which can change them.", "The remaining notes are on the crystal's structure and ground state.", "r²SCAN+rVV10 puts Cu's and Ag's filled d levels too high, so such a compound's gap is typically 0.6 to 1.1 eV too narrow, and can close.", "With spin–orbit coupling a gap in r²SCAN+rVV10 is usually too narrow, so it needn't be nearer the real one than the gap without."], "values": {"gap_slope_with_pressure_meV_per_GPa": -24.9, "gap_slope_with_log_volume_eV": 1.51, "least_direct_gap_slope_with_log_volume_eV": 1.51, "hydrostatic_bulk_modulus_GPa": 60.7}, "structure": {"cell": {"a": 6.645, "b": 7.897, "c": 7.573, "beta": 94.96}, "sites": [["La", "4e", 0.1582, 0.0353, 0.2842], ["Cu", "4e", 0.4453, 0.655, 0.4549], ["Te", "4e", 0.3801, 0.1059, 0.7234], ["Se", "4e", 0.0967, 0.7254, 0.5002]], "relaxed_in": "r²SCAN+rVV10", "starting_structure": "a calculated one from the Open Quantum Materials Database"}, "ground_state": {"method": "r²SCAN+rVV10", "program": "dft", "energy_above_hull_meV_per_atom": 0, "band_gap_eV": 0.67, "band_gap_with_spin_orbit_eV": 0.51, "magnetic_order": "none"}, "notes_on_the_results": {"notes": ["With 2% less and more volume (steps of 0.02 in ln V), and the shape and atoms relaxed, the pressure changes by +1.28 and −1.15 GPa, which is a bulk modulus of 60.7 GPa. Each 1% of volume changes a by 0.45%, b by 0.20% and c by 0.34%, and the angles too.", "The r²SCAN+rVV10 gap changes by −31 meV when squeezed and by +30 meV when stretched, so dE/d ln V is 1.51 eV and dE/dP is −24.9 meV per GPa.", "The gap stays direct, so the least direct gap has nearly the same slope."]}, "run_times": {"this_property": ["r²SCAN+rVV10 relaxation in a fixed cell, 7 runs (16 atoms, 112 k-points): from 25 s (3 steps) to 50 s (5 steps) on 16 vCPUs (AMD EPYC), summing to 4.0 min.", "r²SCAN+rVV10 single point with band energies, 3 runs (16 atoms, 60 k-points): from 13 s (bands at 36 k-points) to 17 s (bands at 56 k-points) on 16 vCPUs (AMD EPYC), summing to 46 s.", "Together these used 76 vCPU-minutes."]}}